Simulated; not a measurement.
{"formula": "Bi2InO4Br", "space_group": "P4/mmm", "property": "electric field gradients and quadrupole couplings", "method": {"name": "r²SCAN", "program": "dft", "known_error": "In our tests on 74 crystals, 83 quadrupole couplings of various elements lay typically 10% from the measured ones, and within 25% four times in five, though small ones can be far off."}, "notes": ["The gradients are for atoms at rest. Vzz is the tensor's principal value of largest size. A coupling is the size of eQVzz/h, for the isotope's tabulated quadrupole moment Q (Stone, IAEA, INDC(NDS)-0833, 2021, and for Bi arXiv:2503.19488). The gradients are calculated with harder PAW data than usual, which can change the gradients at elements other than Bi by about a tenth.", "Spin–orbit coupling is left out, which can move the gradients at and beside Bi and In. In our tests it moved some heavy elements' by next to nothing, and Bi's in Bi₂Se₃ by over half.", "The remaining notes are on the crystal's structure and ground state.", "The gap of an oxide of Zn, Cd, In or tetravalent Sn in r²SCAN is often half the real one.", "With spin–orbit coupling a gap in r²SCAN is usually too narrow, so it needn't be nearer the real one than the gap without."], "caution": "Some of these results are doubtful; see the notes after them.", "values": {"sites": {"Bi": {"Vzz_1e21_V_per_m2": -26.6, "asymmetry": 0.0, "Vzz_axis": "along c", "isotope": "209Bi", "quadrupole_coupling_size_MHz": 272, "highest_NQR_line_MHz": 45.3}, "In": {"Vzz_1e21_V_per_m2": -0.5, "asymmetry": 0.0, "isotope": "115In", "quadrupole_coupling_size_MHz": 9.25, "highest_NQR_line_MHz": 1.54}, "O": {"Vzz_1e21_V_per_m2": -3.34, "asymmetry": 0.99, "isotope": "17O", "quadrupole_coupling_size_MHz": 2.07, "highest_NQR_line_MHz": 0.548}, "Br": {"Vzz_1e21_V_per_m2": 6.28, "asymmetry": 0.0, "isotope": "79Br", "quadrupole_coupling_size_MHz": 46.9, "highest_NQR_line_MHz": 23.4}}}, "structure": {"cell": {"a": 3.823, "c": 9.25}, "sites": [["Bi", "2g", 0, 0, 0.2646], ["In", "1c", 0.5, 0.5, 0], ["O", "4i", 0, 0.5, 0.1427], ["Br", "1d", 0.5, 0.5, 0.5]], "relaxed_in": "r²SCAN", "starting_structure": "a calculated one, made by putting other elements into a structure from the Materials Project or the Crystallography Open Database and relaxing it with the learned potential PET-OMat"}, "ground_state": {"method": "r²SCAN", "program": "dft", "energy_above_hull_meV_per_atom": 18, "magnetic_order": "none"}, "notes_on_the_results": {"notes": ["By Löwdin's projections, Bi's p orbital along the axis of Vzz holds 0.68 electrons, and the two across it 0.55 each on average. These counts move charge from anions to cations, so they compare only between sites with like neighbours, and to about 0.03 electron. In our tests an imbalance of under 0.2 electron followed the gradient poorly.", "Where the asymmetry is near 1, Vzz's sign and axis say little."]}, "run_times": {"this_property": ["r²SCAN single point with electric field gradients (8 atoms, 294 k-points, 800 eV cutoff): 26 s on 4 vCPUs (Intel Xeon).", "r²SCAN single point (8 atoms, 294 k-points): 14 s on 4 vCPUs (Intel Xeon).", "Together these used 2.7 vCPU-minutes."]}}